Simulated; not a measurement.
{"formula": "ZnBeTe2", "space_group": "Pmn2_1", "property": "Raman spectrum", "method": {"name": "harmonic modes at Γ, from force constants by displacements in r²SCAN+rVV10, and Born charges and Raman tensors by perturbation theory in r²SCAN, with Placzek's formula for a powder's areas at 532 nm and 300 K, off resonance", "program": "The DFT code, with our own scripts for the modes, their symmetries and their areas", "known_error": "In our tests on 40 insulators, half of 110 measured Raman lines were met within 1.4%, and nine in ten within 7%; the line of largest area was the one that is measured strongest in 8 of 10 crystals (whose spectra we took from memory), and no efficiency was set against a measured one."}, "notes": ["Strongest means of largest area. Widths aren't calculated, and a narrow line may stand taller.", "Only a few kinds of bond are examined in naming a mode's motion, so it may also stretch others.", "Stability away from Γ wasn't calculated.", "The values leave out spin–orbit coupling.", "The remaining notes are on the crystal's structure and ground state.", "The gap in r²SCAN+rVV10 is typically 20 to 30% too narrow, by our tests.", "With spin–orbit coupling a gap in r²SCAN+rVV10 is usually too narrow, so it needn't be nearer the real one than the gap without."], "caution": "Some of these results are doubtful; see the notes after them.", "structure": {"cell": {"a": 4.121, "b": 7.19, "c": 6.796}, "sites": [["Zn", "2a", 0, 0.0901, 0], ["Be", "2a", 0, 0.4222, 0.4972], ["Te", "2a", 0, 0.1013, 0.3837], ["Te", "2a", 0, 0.4316, 0.8623]], "relaxed_in": "r²SCAN+rVV10", "starting_structure": "a calculated one from the Alexandria database"}, "values": {"lines_allowed_by_symmetry": 21, "strongest_line_cm-1": 134, "strongest_line_percent_of_area": 54, "strongest_line_efficiency_1e-9_per_cm_per_sr": 630, "total_efficiency_1e-9_per_cm_per_sr": 1200, "lines": [{"frequency_cm-1": 45, "symmetry": "A2", "area_percent_of_strongest": null, "kinetic_energy_and_motion": "Te 63%, Zn 36%"}, {"frequency_cm-1": 53, "symmetry": "A1", "area_percent_of_strongest": 2, "kinetic_energy_and_motion": "Te 73%, Zn 25%"}, {"frequency_cm-1": 54, "symmetry": "B1", "area_percent_of_strongest": "<1", "kinetic_energy_and_motion": "Te 80%, Zn 17%"}, {"frequency_cm-1": 82, "symmetry": "A1", "area_percent_of_strongest": 13, "kinetic_energy_and_motion": "Te 79%, Zn 18%"}, {"frequency_cm-1": 83, "symmetry": "A2", "area_percent_of_strongest": 30, "kinetic_energy_and_motion": "Te 90%"}, {"frequency_cm-1": 95, "symmetry": "B2", "area_percent_of_strongest": "<1", "kinetic_energy_and_motion": "Te 61%, Zn 37%"}, {"frequency_cm-1": 134, "symmetry": "A1", "area_percent_of_strongest": 100, "kinetic_energy_and_motion": "Te 93%"}, {"frequency_cm-1": 142, "symmetry": "B2", "area_percent_of_strongest": 1, "kinetic_energy_and_motion": "Te 95%"}, {"frequency_cm-1": 152, "symmetry": "B2", "area_percent_of_strongest": "<1", "kinetic_energy_and_motion": "Te 98%"}, {"frequency_cm-1": 186, "symmetry": "A1", "area_percent_of_strongest": 3, "kinetic_energy_and_motion": "Zn 69%, Te 31%; stretches Zn–Te"}, {"frequency_cm-1": 188, "symmetry": "A2", "area_percent_of_strongest": "<1", "kinetic_energy_and_motion": "Zn 58%, Te 42%; stretches Zn–Te"}, {"frequency_cm-1": 189, "symmetry": "B2", "area_percent_of_strongest": "<1", "kinetic_energy_and_motion": "Zn 71%, Te 29%; stretches Zn–Te"}, {"frequency_cm-1": 191, "symmetry": "B1", "area_percent_of_strongest": "<1", "kinetic_energy_and_motion": "Zn 63%, Te 37%; stretches Zn–Te"}, {"frequency_cm-1": 193, "symmetry": "A1", "area_percent_of_strongest": 1, "kinetic_energy_and_motion": "Zn 62%, Te 38%; stretches Zn–Te"}, {"frequency_cm-1": 194, "symmetry": "B2", "area_percent_of_strongest": "<1", "kinetic_energy_and_motion": "Zn 65%, Te 35%; stretches Zn–Te"}, {"frequency_cm-1": 374, "symmetry": "A2", "area_percent_of_strongest": 8, "kinetic_energy_and_motion": "Be 95%; stretches Be–Te"}, {"frequency_cm-1": 412, "symmetry": "B1", "area_percent_of_strongest": 4, "kinetic_energy_and_motion": "Be 94%; stretches Be–Te"}, {"frequency_cm-1": 424, "symmetry": "A1", "area_percent_of_strongest": 12, "kinetic_energy_and_motion": "Be 94%; stretches Be–Te"}, {"frequency_cm-1": 438, "symmetry": "B2", "area_percent_of_strongest": 2, "kinetic_energy_and_motion": "Be 96%; stretches Be–Te"}, {"frequency_cm-1": 456, "symmetry": "B2", "area_percent_of_strongest": 3, "kinetic_energy_and_motion": "Be 99%; stretches Be–Te"}, {"frequency_cm-1": 456, "symmetry": "A1", "area_percent_of_strongest": 4, "kinetic_energy_and_motion": "Be 97%; stretches Be–Te"}], "optical_modes_by_where_symmetry_allows_them": {"Raman": "4A2", "Raman and infrared": "7A1 + 3B1 + 7B2"}, "mean_electronic_permittivity": 7.29}, "ground_state": {"method": "r²SCAN+rVV10", "program": "dft", "energy_above_hull_meV_per_atom": 24, "magnetic_order": "none"}, "notes_on_the_results": {"notes": ["Its lines under 50 cm⁻¹ aren't counted among the strongest, in the shares or in the efficiencies. They lie close to the laser's own line, and their areas go nearly as the inverse square of an unsure frequency. As calculated, and in percent of the strongest line above 50 cm⁻¹, the area is 6 at 45 cm⁻¹.", "In the vibration at 134 cm⁻¹, with the largest move of an atom taken as 0.1 Å, the first-order changes of length include +0.03 to +0.05 Å for Be–Te (2.43 to 2.49 Å long, and changing most at 2.43) and −0.07 to −0.04 Å for Zn–Te (2.60 to 2.63 Å long, and changing most at 2.61).", "For the three strongest lines above 50 cm⁻¹, the sites with at least 15% of the kinetic energy are: Te1 (59%) and Te2 (34%) in the A1 line at 134 cm⁻¹; Te2 (87%) in the A2 line at 83 cm⁻¹; Te2 (58%), Te1 (21%) and Zn (18%) in the A1 line at 82 cm⁻¹. An element's sites are numbered in the structure's order.", "With a least direct gap of only 2.20 eV in r²SCAN+rVV10, the Raman strengths are rough, and in our test a gap of 1.2 eV gave ZnO the wrong strongest line. They grow fast as a gap narrows, so any error in the gap shows in them, and a laser of 2.33 eV that is near the real gap, or above it, gives other strengths, by resonance.", "Polar modes are given at their transverse frequencies, with only the Raman area that is scattered within about 15 cm⁻¹ of those. Their longitudinal and oblique waves scatter at other frequencies, up to 465 cm⁻¹, and are left out of the lines, the total and the shares."]}, "run_times": {"this_property": ["r²SCAN+rVV10 finite-difference Γ-point phonons with their ground state (8 atoms, 72 k-points): 53 s on 16 vCPUs (AMD EPYC).", "r²SCAN DFPT permittivity and Born charges with their ground state (8 atoms, 72 k-points, further k-points of its own for the field's response): 33 s on 16 vCPUs (AMD EPYC).", "r²SCAN DFPT Raman tensors and χ⁽²⁾ with their ground state (8 atoms, 96 k-points, 360-point k-mesh for the density and further k-points of its own for the field's response): 5.4 min on 16 vCPUs (AMD EPYC).", "Together these used 1.8 vCPU-hours."]}}